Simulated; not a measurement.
{"formula": "YbCrTeO6", "space_group": "P-31c", "property": "Bader charges", "method": {"name": "r²SCAN+U (U = 1 eV on Cr), with Bader's analysis of the density", "program": "our DFT code", "known_error": "In our tests on over 100 crystals, our DFT code's and VASP's mean charges of an element differed by 0.01 e in the median, and by about 0.3 e at most, in perchlorates, where our DFT code's match a calculation with all the electrons."}, "notes": ["A Bader charge is not an oxidation state: in a salt it's usually smaller, and in an alloy it also counts how the atoms share the space.", "Our own script averages the atoms' charges, and gives any maximum of the density on a bond between two like atoms of a non-metal or metalloid to those atoms.", "The values leave out spin–orbit coupling.", "The remaining notes are on the crystal's structure and ground state.", "r²SCAN binds trivalent Yb too weakly, by about 0.6 eV for each Yb atom beyond its usual error, and divalent YbCl₂ by 0.4, in our tests against measurement. It also puts Yb's filled 4f levels too high, which narrows the gap of a compound of divalent Yb or closes it.", "Beside the open 4f shell of trivalent Ce, Eu or Yb, the gap in r²SCAN+U usually opens at the 4f levels, and was 4 to 8 times too narrow in our tests on five oxides.", "r²SCAN+U can choose the wrong magnetic order, or give one to a crystal that really has none."], "caution": "The crystal's structure or ground state is in some doubt; see the notes after the results.", "structure": {"cell": {"a": 5.104, "c": 9.589}, "sites": [["Yb", "2b", 0, 0, 0], ["Cr", "2c", "1/3", "2/3", 0.25], ["Te", "2d", "2/3", "1/3", 0.25], ["O", "12i", -0.0079, 0.3554, 0.139]], "relaxed_in": "r²SCAN+U (U = 1 eV on Cr)", "starting_structure": "a calculated one from the Open Quantum Materials Database"}, "values": {"mean_charges_e": {"Yb": 2.25, "Cr": 1.9, "Te": 3.43, "O": -1.26}, "mean_basin_volumes_Å3": {"Yb": 12.7, "Cr": 7.6, "Te": 8.4, "O": 13.2}}, "ground_state": {"method": "r²SCAN+U", "program": "our DFT code", "energy_above_hull_meV_per_atom": 0, "magnetic_order": "antiferromagnetic", "kind_of_order_is_decided_in_this_method": false}, "notes_on_the_results": {"notes": ["The remaining notes are on the crystal's structure and ground state.", "The magnetic order is undecided, since the states that were compared may fill their orbitals differently.", "The ground state's band edges weren't searched for again with spin–orbit coupling, so its gap with that may be too wide."]}, "run_times": {"this_property": ["Our DFT code, r²SCAN+U single point with Bader charges, with its SCF unconverged (36 atoms, 90 k-points, spin-polarised): 6.7 min on 16 vCPUs (AMD EPYC).", "Our DFT code, r²SCAN+U single point with Bader charges (36 atoms, 90 k-points, spin-polarised): 9.8 min on 32 vCPUs (AMD EPYC).", "Together these used 7.0 vCPU-hours."]}}